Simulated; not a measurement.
{"formula": "CsYTeSe", "space_group": "R3m", "property": "relaxed structure and formation energy", "method": {"name": "r²SCAN+rVV10", "program": "dft"}, "notes": ["A learned potential took the relaxation's first steps, and DFT finished it. No distortion of lower symmetry was looked for, except any that an order of spins or orbitals brings, so the crystal may be unstable against one.", "The values with spin–orbit coupling rest on a further run, with no atom moved. All the others leave it out.", "The hull is built from a list of measured and predicted phases of these elements, in the same method. Most of those were relaxed by a learned potential and then loosely by DFT, which in a few left the potential's cell as it was.", "In our tests the cohesive energies of 22 transition metals missed by 0.4 eV per atom on average, and a compound carries its elements' errors in proportion.", "Our list of phases has no other structure of this formula, so none was compared.", "The gap in r²SCAN+rVV10 is typically 20 to 30% too narrow, by our tests.", "With spin–orbit coupling a gap in r²SCAN+rVV10 is usually too narrow, so it needn't be nearer the real one than the gap without."], "values": {"formation_energy_eV_per_atom": -1.825, "energy_above_hull_meV_per_atom": 34, "cohesive_energy_eV_per_atom": 4.41, "band_gap_eV": 1.8, "gap_is_direct": false, "least_direct_gap_eV": 2.13, "density_g_per_cm3": 5.03, "volume_Å3_per_atom": 35.35, "magnetic_order": "none", "formation_energy_with_spin_orbit_eV_per_atom": -1.821, "band_gap_with_spin_orbit_eV": 1.56, "least_direct_gap_with_spin_orbit_eV": 1.89, "dimensions_of_bonding": 3, "is_polar": true, "nearest_neighbours_Å": {"Y–Se": 2.91, "Y–Te": 3.08, "Cs–Se": 3.66}, "neighbours": {"Cs": "3 Se at 3.66 Å and 3 Te at 3.71 Å [distorted CsSe₃Te₃ trigonal prism]", "Y": "3 Se at 2.91 Å and 3 Te at 3.08 Å [YSe₃Te₃ octahedron, angles 87 to 96°]", "Te": "3 Y at 3.08 Å and 3 Cs at 3.71 Å", "Se": "3 Y at 2.91 Å and 3 Cs at 3.66 Å"}, "lowest_mixture_of_other_formulas": [{"formula": "CsYSe2", "space_group": "R-3m", "share_of_atoms": 0.5, "formation_energy_eV_per_atom": -2.045, "structure_is_by_analogy": true}, {"formula": "CsYTe2", "space_group": "P6_3/mmc", "share_of_atoms": 0.5, "formation_energy_eV_per_atom": -1.673, "structure_is_by_analogy": true}], "energy_above_that_mixture_meV_per_atom": 34}, "structure": {"cell": {"a": 4.331, "c": 26.116}, "sites": [["Cs", "3a", 0, 0, 0], ["Y", "3a", 0, 0, 0.1596], ["Te", "3a", 0, 0, 0.5617], ["Se", "3a", 0, 0, 0.769]], "relaxed_in": "r²SCAN+rVV10", "before_relaxation": {"source": "a calculated one from the Alexandria database", "space_group": "R3m", "cell": {"a": 4.386, "c": 26.31}, "sites": [["Cs", "3a", 0, 0, 0], ["Y", "3a", 0, 0, 0.1602], ["Te", "3a", 0, 0, 0.5617], ["Se", "3a", 0, 0, 0.7702]]}}, "notes_on_the_results": {"notes": ["Through its 3 Te and 3 Se, Y shares edges with 6 Y. That count leaves out Cs.", "The formation energy is relative to bcc Cs, hcp Y (ferromagnetic in r²SCAN+rVV10, unlike the real metal; the moments lower that metal by about 40 meV per Y atom), trigonal Te and trigonal Se.", "No moments survive from a start with parallel spins.", "The band gap is indirect, from Γ to the zone-boundary point k = (0, 0.5, 1). The least direct gap lies at Γ. Here k is in the reciprocal axes of the conventional cell."], "on_the_method": {"known_error": "On compounds with a large volume per atom in our tests, it missed measured formation enthalpies by 0.06 eV per atom and volumes by 1.7% on average. Its competing phases and elements may have used any of our builds. Put on one zero, their energies agreed within 0.13 meV per atom in nine of ten, but about one magnetic run in fifty ended in another state."}}, "run_times": {"relaxation_and_ground_state": ["The learned potential PET-MAD, first guess at the structure, which DFT may not use (4 atoms): 14 s on 4 vCPUs (Intel Xeon).", "r²SCAN+rVV10 single point, 2 runs (4 atoms): 4 s (49 k-points) and 8 s (81 k-points, spin-polarised) on 4 vCPUs (Intel Xeon).", "r²SCAN+rVV10 relaxation, 2 runs (4 atoms): 10 s (81 k-points, 6 steps) and 13 s (338 k-points, 3 steps) on 4 vCPUs (Intel Xeon).", "r²SCAN+rVV10 single point with band energies, 2 runs (4 atoms, 81 k-points): 5 s (bands at 8 k-points) and 10 s (bands at 51 k-points) on 4 vCPUs (Intel Xeon).", "r²SCAN+rVV10+SOC single point with band energies (4 atoms, 49 k-points, bands at 8 k-points): 7 s on 4 vCPUs (Intel Xeon).", "r²SCAN+rVV10+SOC single point with band energies (4 atoms, 49 k-points, with a search for the band edges over many further k-points): 11 s on 16 vCPUs (Intel Xeon).", "Together these used 7.7 vCPU-minutes."]}}